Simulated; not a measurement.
{"formula": "Gd2W2O9", "space_group": "Pbcn", "property": "magnetic ground state among collinear orders", "method": {"name": "r²SCAN", "program": "dft", "known_error": "On compounds whose moments are Gd's in our tests, it told rightly whether a magnet has a net moment or is an antiferromagnet in 74 of 88, and gave a net moment to 14 of the 68 antiferromagnets. Its competing phases and elements may have used any of our builds. Put on one zero, their energies agreed within 0.13 meV per atom in nine of ten, but about one magnetic run in fifty ended in another state."}, "notes": ["The moments are spins alone, and a site's is that within a sphere whose radius is about 0.4 of its atom's shortest bond.", "The values with spin–orbit coupling rest on a further run, with no atom moved and the spins started along c. All the others leave it out.", "The gap in r²SCAN is typically 20 to 30% too narrow, by our tests."], "caution": "Some of these results are doubtful; see the notes after them.", "structure": {"cell": {"a": 23.171, "b": 5.386, "c": 5.552}, "sites": [["Gd", "8d", 0.2, 0.2283, 0.067], ["W", "8d", 0.0751, 0.2543, 0.6383], ["O", "4c", 0, 0.657, 0.25], ["O", "8d", 0.056, 0.0637, 0.3959], ["O", "8d", 0.098, 0.465, -0.013], ["O", "8d", 0.1461, 0.1264, 0.7023], ["O", "8d", 0.2419, 0.4972, 0.3242]], "relaxed_in": "r²SCAN", "starting_structure": "a calculated one from the Materials Project"}, "values": {"magnetic_order": "antiferromagnetic", "kind_of_order_is_decided_in_this_method": true, "net_moment_μB_per_formula_unit": 0.0, "site_moments_μB": {"Gd": [6.83, -6.83]}, "with_spin_orbit": {"sizes_of_spin_moments_μB": {"Gd": 6.8}}, "without_it_on_the_same_k_points": {"sizes_of_spin_moments_μB": {"Gd": 6.83}}, "list_of_orders": [{"order": "the ground state's order (spins opposed in all of the Gd–Gd pairs at 3.55 Å, all at 3.62 Å and all at 9.49 Å)", "energy_meV_per_magnetic_atom": -4.3}, {"order": "spins opposed in all of the Gd–Gd pairs at 3.55 Å, all at 3.62 Å and none at 9.49 Å", "energy_meV_per_magnetic_atom": -4.3}, {"order": "spins opposed in all of the Gd–Gd pairs at 3.55 Å, half at 3.62 Å and half at 9.49 Å", "energy_meV_per_magnetic_atom": -3.6}, {"order": "spins opposed in all of the Gd–Gd pairs at 3.55 Å, half at 3.62 Å and none at 9.49 Å", "energy_meV_per_magnetic_atom": -3.6}, {"order": "parallel spins", "energy_meV_per_magnetic_atom": 0}]}, "ground_state": {"method": "r²SCAN", "program": "dft", "energy_above_hull_meV_per_atom": 65}, "notes_on_the_results": {"notes": ["By their coarse meshes of k-points, the list's energies can be several meV off.", "Another structure of this formula, one from the Materials Project in space group P2_1/c, lies 65 meV per atom below the crystal.", "Spins are opposed in all of the Gd–Gd pairs at 3.55 Å and in all at 3.62 Å. The spins form alternating (100) layers, 2.3 to 9.3 Å apart.", "This is the lowest state found from 34 collinear starts. The list's distances and energies, per Gd, are from rougher runs with fewer k-points, on the structure relaxed from parallel spins. With the full k-points, and relaxed only where that promised a gain, this state lies 4.3 meV per Gd below parallel spins. Relaxing this order promised next to no gain, so its structure is the one to which the parallel start relaxed. The list leaves out further states, from −3.6 up."]}}